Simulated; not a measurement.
{"formula": "Nb4AlC3", "space_group": "P6_3/mmc", "property": "relaxed structure and ground state", "method": {"name": "optB88-vdW", "program": "VASP 6.6.1", "in_general": "The crystal is relaxed with density functional theory in VASP, a plane-wave PAW code, using optB88-vdW, a nonlocal van der Waals functional, with spin. DFT starts from a learned potential's guess (PET-MAD or PET-OMat) where that lies near the starting structure, and from the starting structure too where the guess goes far. A few collinear magnetic orders are tried wherever a moment survives, and the relaxation keeps the starting symmetry unless such an order lowers it. All this is at 0 K, for perfectly ordered crystals, without zero-point energy, spin–orbit coupling or a Hubbard U. VASP gives the energies, forces and stresses, and our own optimiser moves the atoms and the cell, with the stress corrected for the finite cutoff."}, "structure": {"cell": {"a": 3.153, "c": 24.283}, "sites": [["Nb", "4e", 0, 0, 0.1573], ["Nb", "4f", "1/3", "2/3", 0.0551], ["Al", "2c", "1/3", "2/3", 0.25], ["C", "2a", 0, 0, 0], ["C", "4f", "1/3", "2/3", 0.6085]], "relaxed_in": "optB88-vdW", "starting_structure": "a calculated one from the Materials Project", "before_relaxation": {"space_group": "P6_3/mmc", "cell": {"a": 3.16, "c": 24.365}, "sites": [["Nb", "4e", 0, 0, 0.1572], ["Nb", "4f", "1/3", "2/3", 0.0552], ["Al", "2c", "1/3", "2/3", 0.25], ["C", "2a", 0, 0, 0], ["C", "4f", "1/3", "2/3", 0.6087]]}}, "values": {"volume_Å3_per_atom": 13.07, "density_g_per_cm3": 6.9, "formation_energy_eV_per_atom": -0.619, "band_gap_eV": 0.0, "magnetic_order": "none"}, "notes_on_the_results": {"notes": ["Relaxed Nb₄AlC₃: space group P6_3/mmc, 16 atoms in the primitive cell, 13.07 Å³ per atom, 6.90 g/cm³", "Neighbours: Nb1 has 3 C at 2.17 Å, 3 Al at 2.90 Å and 9 Nb (3 at 3.08 and 6 at 3.15 Å). Nb2 has 6 C (3 at 2.23 and 3 at 2.26 Å) and 12 Nb (3 at 3.08, 6 at 3.15 and 3 at 3.24 Å) [NbC₆ octahedron]. Al has 6 Nb at 2.90 Å and 6 Al at 3.15 Å [anticuboctahedron]. C1 has 6 Nb at 2.26 Å. C2 has 6 Nb (3 at 2.17 and 3 at 2.23 Å).", "Formation energy: −0.619 eV per atom, from bcc Nb (space group Im-3m), fcc Al (space group Fm-3m) and graphite (space group P6_3/mmc).", "Magnetism: no moments. No lower state came from starting with parallel spins.", "Band gap (optB88-vdW): none, so it is a metal. Its electrons could fill whole bands, but these overlap the next by at least 1.40 eV. The density of states at the Fermi level, averaged over about 0.1 eV, is 0.30 per eV per atom."]}, "run_times": {"this_calculation": ["VASP, optB88-vdW single point, 4 runs (16 atoms): from 64 s (36 k-points, spin-polarised, light settings) to 2.1 min (338 k-points) on 32 vCPUs (AMD EPYC), summing to 6.2 min.", "The learned potential PET-OMat, finite-difference Hessian to precondition DFT's relaxation (16 atoms): 10 s on 4 vCPUs (AMD EPYC).", "VASP, optB88-vdW relaxation (16 atoms, 200 k-points, 4 steps): 4.2 min on 32 vCPUs (AMD EPYC).", "VASP, optB88-vdW single point with band energies (16 atoms, 294 k-points, bands at 90 k-points): 3.8 min on 32 vCPUs (AMD EPYC).", "Together these used 7.6 vCPU-hours."]}}